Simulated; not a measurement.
{"material": "amorphous Ge₃₆As₂₂Te₄₂", "family": "selector and phase-change alloys", "design": {"base": "Te", "second": "Ge", "second_percent": 36, "third": "As", "third_percent": 22, "fourth": null, "fourth_percent": 0}, "nominal_atomic_percent": {"As": 22.0, "Ge": 36.0, "Te": 42.0}, "method": "One cell of this glass, which learned potentials quenched from the melt and DFT then relaxed. One cell's values scatter about the glass's. The melts were cooled under a load, which was chosen to bring six trial glasses near their measured densities. So fast a quench leaves more disorder than a real glass has, and the composition may really crystallise or unmix. VASP then calculated the cells in r²SCAN+rVV10 at one k-point, without spin. A cell counts as relaxed if no force is over 0.15 eV/Å. A learned potential proposes how the ions follow a strain or a field, and directions in which it slides are pinned. That can leave one cell's modulus a fifth too high. The moduli are Voigt's averages, an upper bound. Neighbours are counted within 0.4 Å of the sum of their covalent radii but not across four-membered rings, and their means are over the atoms. The mean bond length averages each kind of bond's median. The formation energy is from the elements' crystals and molecules, whose runs had their own cutoff and k-meshes, with no correction. The electrons' responses are plain r²SCAN's. The spectrum is of independent electrons on a finer mesh, with the empty bands raised by HSE06's shift. Tauc's line is fitted where α is 100,000 to 400,000 per cm. The index is at 1550 nm, from that spectrum alone. The index leaves out the defects' absorption, below the Tauc gap or under 0.25 eV in r²SCAN. A nearly gapless cell's index can be a fifth from the others'.", "check_against_measurements": {"summary": "Against measurements on chalcogenide films and glasses, this method's mean error, and its root-mean-square error in a change, were: density 3% low and 4% (32 cases, and 1 with no value); Young's modulus 14% low and 20% (32 cases); index 7% high and 11% (18 cases); dielectric constant κ 4% high and 24% (8 cases, and 2 with no value); Tauc gap 22% low and 29% (27 cases). Over amorphous materials of all sorts, they were 1% high and 2% for 50 bond lengths, and 1% high and 13% for 53 coordination numbers. Between like materials the Tauc gap did no better than predicting no change. There were too few cases to judge dielectric constant κ. No formation energy or thermal conductivity was compared.", "properties": {"density": {"bar": "met", "least_change_taken_as_resolved": "10%"}, "Young's modulus": {"bar": "missed, with an error in a change of 20%, against a bar of 13% and 44% for predicting no change", "least_change_taken_as_resolved": "22%"}, "refractive index": {"bar": "missed, with an error in a change of 11%, against a bar of 3.5% and 22% for predicting no change", "least_change_taken_as_resolved": "13%"}, "mean bond length": {"bar": "missed, with an error in a change of 2.7% among films, against a bar of 2% and 22% for predicting no change", "least_change_taken_as_resolved": "4%"}, "mean coordination number": {"bar": "missed, with an error in a change of 13% (15% among films), against a bar of 10% and 69% for predicting no change", "least_change_taken_as_resolved": "17%"}}, "failed": {"Tauc gap, between like materials": "an error in a change of 29%, against a bar of 9% and 24% for predicting no change"}}, "atoms_in_the_cell": {"As": 22, "Ge": 36, "Te": 42}, "density_g_per_cm3": 5.422, "youngs_modulus_gpa": 29.778, "mean_coordination": 2.94, "mean_bond_length_angstrom": 2.606, "formation_energy_ev_per_atom": 0.072, "bulk_modulus_gpa": 21.948, "shear_modulus_gpa": 11.688, "failures": [], "structure_from_the_learned_potential": {"cubic_cell_side_angstrom": 14.364, "positions_angstrom": {"As": [[12.51, 5.314, 8.637], [5.363, 6.284, 0.168], [4.421, 8.624, 0.38], [0.615, 3.11, 7.119], [6.493, 8.767, 7.386], [10.615, 5.42, 0.73], [10.038, 3.965, 2.641], [8.605, 9.866, 11.327], [4.379, 5.828, 12.223], [8.13, 0.716, 5.668], [7.588, 7.223, 13.702], [4.577, 10.964, 3.73], [11.193, 12.959, 13.237], [10.828, 12.205, 4.746], [5.453, 5.306, 8.066], [6.58, 3.996, 6.271], [8.771, 6.885, 1.466], [11.648, 8.92, 13.544], [7.456, 0.25, 13.391], [6.976, 7.006, 9.116], [12.456, 11.555, 0.546], [9.333, 10.139, 7.942]], "Ge": [[4.54, 2.21, 9.622], [11.326, 2.062, 1.717], [0.631, 7.835, 10.594], [2.127, 9.524, 9.476], [11.414, 11.358, 8.319], [9.094, 6.113, 8.158], [12.965, 6.378, 10.839], [8.335, 2.453, 13.883], [14.054, 1.69, 5.405], [2.065, 5.592, 13.059], [10.75, 10.768, 12.155], [3.996, 12.742, 8.703], [2.512, 0.373, 12.302], [2.292, 13.274, 5.114], [5.573, 10.7, 8.872], [5.052, 3.461, 11.827], [0.975, 13.502, 1.152], [10.133, 8.879, 1.167], [8.823, 11.168, 5.773], [3.312, 2.94, 3.208], [12.465, 6.545, 1.99], [11.009, 13.773, 8.505], [3.72, 8.884, 2.739], [7.952, 11.386, 9.507], [6.737, 9.346, 0.245], [0.366, 7.218, 1.111], [13.691, 3.222, 1.586], [3.18, 12.816, 2.586], [1.514, 6.142, 4.393], [9.021, 13.076, 0.28], [1.089, 0.853, 8.323], [2.445, 7.776, 7.76], [4.645, 7.27, 6.751], [10.447, 14.277, 6.145], [13.467, 13.495, 11.927], [5.466, 0.195, 0.449]], "Te": [[0.042, 1.061, 13.723], [3.755, 0.335, 6.921], [10.654, 7.08, 11.882], [0.951, 1.616, 3.046], [9.688, 0.092, 2.45], [1.47, 12.064, 9.252], [3.916, 2.164, 13.932], [2.766, 3.874, 5.811], [0.275, 7.446, 6.447], [1.981, 2.348, 10.523], [8.305, 10.678, 2.069], [10.876, 2.249, 13.47], [11.504, 2.142, 5.334], [4.971, 0.474, 3.068], [6.82, 12.809, 5.91], [14.186, 13.578, 6.085], [2.149, 5.906, 9.585], [1.09, 9.023, 2.854], [2.953, 10.779, 5.776], [4.628, 6.798, 4.142], [8.653, 5.426, 5.707], [10.279, 4.189, 9.507], [12.728, 0.977, 9.668], [4.317, 9.595, 10.924], [13.992, 4.625, 12.501], [5.084, 14.1, 10.707], [7.598, 3.548, 1.786], [11.732, 8.721, 3.187], [4.226, 12.342, 14.364], [11.28, 7.461, 7.749], [1.42, 8.168, 13.114], [7.907, 9.119, 4.445], [13.246, 12.942, 2.639], [13.229, 4.919, 3.87], [7.613, 4.006, 11.919], [6.908, 11.195, 12.805], [12.509, 10.598, 6.119], [2.117, 5.253, 1.329], [0.47, 11.479, 13.751], [12.708, 10.557, 10.407], [8.811, 13.87, 9.918], [7.541, 2.066, 7.855]]}}, "structure_relaxed_by_dft": {"cubic_cell_side_angstrom": 14.337, "positions_angstrom": {"As": [[12.583, 5.235, 8.574], [5.314, 6.269, 0.171], [4.37, 8.607, 0.419], [0.587, 3.161, 7.042], [6.558, 8.812, 7.352], [10.583, 5.409, 0.687], [10.096, 3.985, 2.654], [8.505, 9.76, 11.276], [4.353, 5.892, 12.18], [8.075, 0.728, 5.685], [7.516, 7.188, 13.61], [4.646, 10.909, 3.815], [11.027, 12.893, 13.179], [10.838, 12.174, 4.673], [5.474, 5.366, 8.116], [6.532, 3.969, 6.316], [8.651, 6.792, 1.44], [11.597, 8.84, 13.491], [7.413, 0.249, 13.429], [7.069, 7.02, 9.103], [12.359, 11.524, 0.529], [9.389, 10.108, 7.912]], "Ge": [[4.531, 2.239, 9.661], [11.387, 2.019, 1.761], [0.539, 7.887, 10.565], [2.122, 9.532, 9.474], [11.451, 11.352, 8.273], [9.166, 6.116, 8.049], [12.889, 6.353, 10.77], [8.327, 2.457, 13.927], [14.012, 1.636, 5.387], [2.028, 5.628, 13.003], [10.626, 10.677, 12.129], [4.025, 12.804, 8.885], [2.479, 0.292, 12.269], [2.37, 13.302, 5.225], [5.586, 10.754, 8.803], [5.018, 3.498, 11.862], [1.043, 13.634, 0.849], [10.045, 8.785, 1.137], [8.856, 11.134, 5.749], [3.434, 2.782, 3.158], [12.391, 6.562, 2.0], [11.002, 13.765, 8.449], [3.673, 8.922, 2.766], [7.976, 11.349, 9.45], [6.689, 9.334, 0.188], [0.314, 7.33, 1.091], [13.765, 3.289, 1.567], [3.134, 12.665, 2.667], [1.765, 5.777, 4.38], [8.958, 13.022, 0.353], [0.995, 0.893, 8.33], [2.442, 7.822, 7.707], [4.681, 7.323, 6.769], [10.416, 14.25, 6.099], [13.322, 13.491, 11.835], [5.403, 0.172, 0.507]], "Te": [[14.163, 1.154, 13.523], [3.782, 0.397, 7.111], [10.567, 7.045, 11.775], [0.985, 1.583, 3.011], [9.712, 0.054, 2.501], [1.494, 12.09, 9.341], [3.809, 2.14, 13.966], [2.897, 3.621, 5.865], [0.47, 7.362, 6.128], [1.946, 2.335, 10.563], [8.237, 10.671, 2.002], [10.874, 2.19, 13.482], [11.491, 2.21, 5.411], [4.974, 0.379, 3.15], [6.822, 12.766, 5.977], [14.157, 13.488, 6.065], [2.089, 5.922, 9.525], [1.067, 9.246, 2.717], [2.995, 10.798, 5.885], [4.537, 6.771, 4.175], [8.613, 5.332, 5.634], [10.301, 4.154, 9.386], [12.649, 1.083, 9.588], [4.345, 9.592, 10.87], [13.883, 4.704, 12.523], [5.119, 14.185, 10.891], [7.625, 3.516, 1.879], [11.503, 8.614, 3.293], [4.287, 12.207, 0.12], [11.41, 7.382, 7.556], [1.462, 8.207, 13.068], [7.884, 9.056, 4.474], [13.308, 13.01, 2.47], [13.235, 4.881, 3.852], [7.605, 4.014, 11.956], [6.812, 11.188, 12.696], [12.531, 10.558, 6.054], [2.078, 5.35, 1.308], [0.315, 11.464, 13.571], [12.643, 10.536, 10.419], [8.879, 13.768, 10.003], [7.538, 2.059, 7.914]]}}, "run_times": ["melt and quench on a learned NEP in LAMMPS, and an anneal on PET-MAD-S 1.6, 6 runs (100 atoms): 1,049 to 1,240 s each on 4 vCPUs (AMD EPYC).", "r²SCAN+rVV10 relaxation in VASP, 6 runs (100 atoms): 470 to 768 s each on 16 vCPUs (AMD EPYC, Intel Xeon).", "a step, with no result, 4 runs: 67 to 8,085 s each on 16 vCPUs (AMD EPYC, Intel Xeon).", "r²SCAN+rVV10 elastic constants in VASP, 6 runs (100 atoms): 683 to 1,609 s each on 16 vCPUs (AMD EPYC, Intel Xeon).", "HSE06 levels in VASP, 4 runs (100 atoms): 160 to 240 s each on 16 vCPUs (AMD EPYC, Intel Xeon).", "r²SCAN optical spectrum in VASP, 4 runs (100 atoms): 378 to 562 s each on 16 vCPUs (AMD EPYC, Intel Xeon)."]}